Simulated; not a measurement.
{"formula": "YPdGe2", "space_group": "Cmcm", "property": "Bader charges", "method": {"name": "r²SCAN, with Bader's analysis of the density", "program": "our DFT code", "known_error": "In our tests on over 100 crystals, our DFT code's and VASP's mean charges of an element differed by 0.01 e in the median, and by about 0.3 e at most, in perchlorates, where our DFT code's match a calculation with all the electrons."}, "notes": ["Sites are numbered by element in the order of the structure's list, and are given only where an element's atoms differ by 0.05 e or more.", "A Bader charge is not an oxidation state: in a salt it's usually smaller, and in an alloy it also counts how the atoms share the space.", "Our own script averages the atoms' charges, and gives any maximum of the density on a bond between two like atoms of a non-metal or metalloid to those atoms.", "Electrons between the atoms, as in an electride, count as an atom's unless the density has a maximum there."], "caution": "The crystal's structure or ground state is in some doubt; see the notes after the results.", "structure": {"cell": {"a": 4.037, "b": 18.209, "c": 4.217}, "sites": [["Y", "4c", 0, 0.1008, 0.25], ["Pd", "4c", 0, 0.3322, 0.25], ["Ge", "4c", 0, 0.4647, 0.25], ["Ge", "4c", 0, 0.7473, 0.25]], "relaxed_in": "r²SCAN", "starting_structure": "a calculated one from the Open Quantum Materials Database"}, "values": {"mean_charges_e": {"Y": 1.75, "Pd": -0.98, "Ge": -0.39}, "charges_of_unlike_sites_e": {"Ge1": -0.79, "Ge2": 0.01}, "mean_basin_volumes_Å3": {"Y": 16.1, "Pd": 20.9, "Ge": 20.2}}, "ground_state": {"method": "r²SCAN", "program": "our DFT code", "energy_above_hull_meV_per_atom": 45, "magnetic_order": "none"}, "notes_on_the_results": {"notes": ["The remaining notes are on the crystal's structure and ground state.", "Another structure of this formula, one from the Materials Project in space group Immm, lies 38 meV per atom below the crystal."]}, "run_times": {"this_property": ["Our DFT code, r²SCAN single point with Bader charges (8 atoms, 576 k-points): 46 s on 4 vCPUs (Intel Xeon)."]}}